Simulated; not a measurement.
{"formula": "Zr2AuIn", "space_group": "I4/mmm", "property": "orbital make-up of the electronic states", "method": {"name": "r²SCAN, with Löwdin's projections of the states", "program": "our DFT code", "known_error": "In our tests on 61 crystals, our DFT code and VASP agreed within 0.05 eV on a centre and 1 point on a share nine times in ten, but another choice of orbitals often changes a share by 10 to 60% of itself, and typically moves a centre by 0.1 eV, or by 0.3 for an early metal's d and 0.7 for a metal's p."}, "notes": ["Our DFT code projects the states on free atoms' orbitals, made orthogonal by Löwdin's method, and our own script averages over energy, so counts and shares are approximate.", "A shell's centre is the mean energy of the middle 80% of its filled states, over all its element's atoms, and its marks are the means around their 10% and 90% points. Its count includes its share of the bonds, so a formally empty shell has one too.", "Energies are from the Fermi level, and states are counted down to −12 eV, or −17 for Zr 4d, In 5s and In 5p. A shell may have gaps between its marks, so its centre is a mean and needn't be a level. Weight in a distant band can pull a mark far out, and the centre too.", "Densities of states are of both spins, and are converged to about 5%, except beside narrow peaks and in dips. Those at the Fermi level are averaged over about 0.1 eV, so beside a steep edge they take in its tail.", "The rest of the states lies in shells that aren't named, such as most elements' outer s, or in no orbital, as between the atoms. Most metals' empty p shells aren't projected on, so their neighbours' counts and shares take in part of that weight.", "These states are calculated without spin–orbit coupling, which would split Au 5d and In 5p."], "caution": "The crystal's structure or ground state is in some doubt; see the notes after the results.", "structure": {"cell": {"a": 4.375, "c": 8.621}, "sites": [["Zr", "4d", 0, 0.5, 0.25], ["Au", "2a", 0, 0, 0], ["In", "2b", 0, 0, 0.5]], "relaxed_in": "r²SCAN", "starting_structure": "a calculated one from the Alexandria database"}, "values": {"filled_shells": {"Zr 4d": {"electrons_per_atom": 3.1, "centre_eV": -1.78, "lower_mark_eV": -5.4, "upper_mark_eV": -0.3}, "Au 5d": {"electrons_per_atom": 9.5, "centre_eV": -4.99, "lower_mark_eV": -5.5, "upper_mark_eV": -3.7}, "In 5s": {"electrons_per_atom": 1.2, "centre_eV": -6.11, "lower_mark_eV": -7.8, "upper_mark_eV": -2.5}, "In 5p": {"electrons_per_atom": 2.5, "centre_eV": -2.62, "lower_mark_eV": -5.7, "upper_mark_eV": -0.6}}, "states_at_the_fermi_level_per_eV_per_atom": 0.72, "mean_states_per_eV_per_atom_in_ranges_from_the_fermi_level": {"−1.5 to 0 eV": 0.83, "−0.3 to 0 eV": 0.75, "0 to 0.3 eV": 0.8, "0 to 1.5 eV": 0.56}, "shares_at_the_fermi_level_percent": {"Zr 4d": 75, "In 5p": 11, "Au 5d": 5, "In 5s": 1, "the rest": 8}, "states_at_the_fermi_level_per_eV_per_atom_of_its_element": {"Zr 4d": 1.08, "Au 5d": 0.15, "In 5s": 0.019, "In 5p": 0.32}}, "ground_state": {"method": "r²SCAN", "program": "our DFT code", "energy_above_hull_meV_per_atom": 43, "magnetic_order": "antiferromagnetic"}, "notes_on_the_results": {"notes": ["Within 1.5 eV of the Fermi level the density of states, per eV and atom and averaged over about 0.1 eV, is highest (0.97) at −1.15 eV. It stays above half of that from −2.23 to +1.03 eV, which reaches beyond those 1.5 eV. Within 1.5 eV of the Fermi level it is lowest (0.29) at +1.45 eV.", "The remaining notes are on the crystal's structure and ground state.", "Another structure of this formula, one from Alexandria in space group P4/mmm, lies 18 meV per atom below the crystal.", "Only some starts reach its moments, and DFT often gives such a metal moments that the real one lacks, so this one's may not be real.", "In its magnetic order, a distortion shifts atoms by up to 0.01 Å, which is averaged out in the structure that is given."]}, "run_times": {"this_property": ["Our DFT code, r²SCAN single point with density of states (8 atoms, 9×9×9 k-mesh, 17×17×17 k-mesh for the density of states, spin-polarised): 84 s on 16 vCPUs (AMD EPYC)."]}}